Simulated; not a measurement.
{"material": "amorphous Zr₀.₉Hf₀.₁O₂ on GaN", "family": "amorphous insulators on GaN and silicon carbide", "design": {"channel": "GaN", "host": "Zr", "guest": "Hf", "share": 0.1, "nitrogen": 0}, "what": "one periodic stack of amorphous Zr₀.₉Hf₀.₁O₂ and GaN(0001), with two interfaces", "formula": "Ga120Hf4Zr31H18N120O79", "method": "Quenched from the melt with the learned potential PET-MAD, and partly relaxed in r²SCAN with the channel's inner planes held. The barriers use this stack's line-up, HSE06 edges for the channel, and dielectric-dependent PBE0 edges for the vibrating glass. The channel is two mirrored halves, whose backs are capped with hydrogen and face each other across a gap.", "check_against_measurements": {"summary": "Barriers for holes were compared with 18 photoemission values from three groups, mostly of simple oxides on GaN. A change of insulator within one group's values was 0.63 eV off, against 1.03 eV for predicting no change, but among the metal oxides alone it was hardly better than predicting no change. Barriers for electrons failed the same check (1.6 eV off, no better than no change), and oxynitrides, the interface's own dipole and the other properties are unchecked.", "properties": {"barrier for holes": {"bar": "missed, with an error in a change of 0.63 eV, where 0.5 was allowed and predicting no change gives 1.03", "least_change_taken_as_resolved": "0.65 eV"}}, "failed": {"barrier for electrons": "an error in a change of 1.63 eV, against a bar of 0.50 and 1.60 for predicting no change"}}, "caveats": ["The hybrid's gaps of these glasses can miss those of real films by about 2 eV either way. Silica's is 9.9 eV against a measured 8.9 (Afanas'ev and Stesmans, 2000), and MgO's barriers on GaN are 2.3 eV for holes and 0.1 for electrons, against a measured 1.2 and 2.8 (Supardan and colleagues, 2019)."], "caution": "Some of these results are doubtful; see the notes after them.", "against_photoemission": "This very pair wasn't compared. In the check's ZrO₂ on GaN, the insulator's conduction edge over the channel's valence edge is 0.32 eV below one group's measured value, and the barrier for holes is 0.75 eV above one group's measured value. This design may miss by another amount.", "quench_ps": 13.8, "barriers_ev": {"electrons": 1.049, "holes": 1.375}, "r2scan_gap_at_one_k_point_ev": 2.32, "largest_force_left_ev_angstrom": 0.042, "structure_from_learned_potential": {"lattice_angstrom": [[9.567, 5.524, 0.0], [-9.567, 5.524, 0.0], [0.0, 0.0, 45.173]], "sites_fractional": [["Ga", 0.9982, 0.5066, 0.6177], ["Ga", 0.1669, 0.8362, 0.6225], ["Ga", 0.0034, 0.0064, 0.619], ["Ga", 0.1701, 0.3384, 0.6205], ["Ga", 0.3279, 0.6664, 0.6225], ["Ga", 0.3379, 0.1743, 0.6205], ["Ga", 0.5014, 0.5056, 0.6204], ["Ga", 0.6699, 0.8395, 0.6239], ["Ga", 0.502, 0.002, 0.6236], ["Ga", 0.6648, 0.3351, 0.6193], ["Ga", 0.8362, 0.6726, 0.6218], ["Ga", 0.8329, 0.1701, 0.6222], ["N", 0.1669, 0.6722, 0.6061], ["N", 0.3358, 0.0032, 0.6087], ["N", 0.1695, 0.1717, 0.6061], ["N", 0.3348, 0.5044, 0.6067], ["N", 0.4998, 0.8331, 0.6091], ["N", 0.5018, 0.339, 0.6057], ["N", 0.6702, 0.6748, 0.6081], ["N", 0.8339, 0.0049, 0.6075], ["N", 0.6661, 0.1675, 0.607], ["N", 0.8285, 0.5046, 0.6056], ["N", 0.0024, 0.8382, 0.6068], ["N", 0.0002, 0.3364, 0.6075], ["Ga", 0.1677, 0.6681, 0.5634], ["Ga", 0.3339, 0.0, 0.5646], ["Ga", 0.1674, 0.1675, 0.5633], ["Ga", 0.3336, 0.5008, 0.5637], ["Ga", 0.5001, 0.833, 0.565], ["Ga", 0.5003, 0.3342, 0.5632], ["Ga", 0.6677, 0.6684, 0.5644], ["Ga", 0.8326, 0.0003, 0.564], ["Ga", 0.6663, 0.1661, 0.5639], ["Ga", 0.832, 0.5009, 0.563], ["Ga", 0.0006, 0.8334, 0.5637], ["Ga", 0.9998, 0.333, 0.5638], ["N", 0.0, 0.5, 0.5495], ["N", 0.1667, 0.8333, 0.5495], ["N", 0.0, 0.0, 0.5495], ["N", 0.1667, 0.3333, 0.5495], ["N", 0.3333, 0.6667, 0.5495], ["N", 0.3333, 0.1667, 0.5495], ["N", 0.5, 0.5, 0.5495], ["N", 0.6667, 0.8333, 0.5495], ["N", 0.5, 0.0, 0.5495], ["N", 0.6667, 0.3333, 0.5495], ["N", 0.8333, 0.6667, 0.5495], ["N", 0.8333, 0.1667, 0.5495], ["Ga", 0.0, 0.5, 0.5061], ["Ga", 0.1667, 0.8333, 0.5061], ["Ga", 0.0, 0.0, 0.5061], ["Ga", 0.1667, 0.3333, 0.5061], ["Ga", 0.3333, 0.6667, 0.5061], ["Ga", 0.3333, 0.1667, 0.5061], ["Ga", 0.5, 0.5, 0.5061], ["Ga", 0.6667, 0.8333, 0.5061], ["Ga", 0.5, 0.0, 0.5061], ["Ga", 0.6667, 0.3333, 0.5061], ["Ga", 0.8333, 0.6667, 0.5061], ["Ga", 0.8333, 0.1667, 0.5061], ["N", 0.1667, 0.6667, 0.492], ["N", 0.3333, 1.0, 0.492], ["N", 0.1667, 0.1667, 0.492], ["N", 0.3333, 0.5, 0.492], ["N", 0.5, 0.8333, 0.492], ["N", 0.5, 0.3333, 0.492], ["N", 0.6667, 0.6667, 0.492], ["N", 0.8333, 1.0, 0.492], ["N", 0.6667, 0.1667, 0.492], ["N", 0.8333, 0.5, 0.492], ["N", 0.0, 0.8333, 0.492], ["N", 1.0, 0.3333, 0.492], ["Ga", 0.1667, 0.6667, 0.4486], ["Ga", 0.3333, 1.0, 0.4486], ["Ga", 0.1667, 0.1667, 0.4486], ["Ga", 0.3333, 0.5, 0.4486], ["Ga", 0.5, 0.8333, 0.4486], ["Ga", 0.5, 0.3333, 0.4486], ["Ga", 0.6667, 0.6667, 0.4486], ["Ga", 0.8333, 1.0, 0.4486], ["Ga", 0.6667, 0.1667, 0.4486], ["Ga", 0.8333, 0.5, 0.4486], ["Ga", 0.0, 0.8333, 0.4486], ["Ga", 1.0, 0.3333, 0.4486], ["N", 0.0, 0.5, 0.4345], ["N", 0.1667, 0.8333, 0.4345], ["N", 0.0, 0.0, 0.4345], ["N", 0.1667, 0.3333, 0.4345], ["N", 0.3333, 0.6667, 0.4345], ["N", 0.3333, 0.1667, 0.4345], ["N", 0.5, 0.5, 0.4345], ["N", 0.6667, 0.8333, 0.4345], ["N", 0.5, 0.0, 0.4345], ["N", 0.6667, 0.3333, 0.4345], ["N", 0.8333, 0.6667, 0.4345], ["N", 0.8333, 0.1667, 0.4345], ["Ga", 0.0, 0.5, 0.3911], ["Ga", 0.1667, 0.8333, 0.3911], ["Ga", 0.0, 0.0, 0.3911], ["Ga", 0.1667, 0.3333, 0.3911], ["Ga", 0.3333, 0.6667, 0.3911], ["Ga", 0.3333, 0.1667, 0.3911], ["Ga", 0.5, 0.5, 0.3911], ["Ga", 0.6667, 0.8333, 0.3911], ["Ga", 0.5, 0.0, 0.3911], ["Ga", 0.6667, 0.3333, 0.3911], ["Ga", 0.8333, 0.6667, 0.3911], ["Ga", 0.8333, 0.1667, 0.3911], ["N", 0.1667, 0.6667, 0.377], ["N", 0.3333, 1.0, 0.377], ["N", 0.1667, 0.1667, 0.377], ["N", 0.3333, 0.5, 0.377], ["N", 0.5, 0.8333, 0.377], ["N", 0.5, 0.3333, 0.377], ["N", 0.6667, 0.6667, 0.377], ["N", 0.8333, 1.0, 0.377], ["N", 0.6667, 0.1667, 0.377], ["N", 0.8333, 0.5, 0.377], ["N", 0.0, 0.8333, 0.377], ["N", 1.0, 0.3333, 0.377], ["H", 0.3333, 1.0, 0.3544], ["H", 0.1667, 0.1667, 0.3544], ["H", 0.3333, 0.5, 0.3544], ["H", 0.5, 0.8333, 0.3544], ["H", 0.6667, 0.6667, 0.3544], ["H", 0.6667, 0.1667, 0.3544], ["H", 0.8333, 0.5, 0.3544], ["H", 0.0, 0.8333, 0.3544], ["H", 1.0, 0.3333, 0.3544], ["Ga", 0.0047, 0.5002, 0.0003], ["Ga", 0.1662, 0.831, 0.9975], ["Ga", 0.0037, 0.0019, 0.0], ["Ga", 0.1682, 0.3315, 0.0006], ["Ga", 0.3369, 0.6652, 0.9995], ["Ga", 0.3345, 0.1688, 0.9985], ["Ga", 0.4998, 0.4996, 0.0028], ["Ga", 0.6681, 0.8308, 0.0036], ["Ga", 0.4999, 0.9969, 0.9997], ["Ga", 0.6699, 0.3324, 0.0013], ["Ga", 0.8343, 0.6628, 0.9998], ["Ga", 0.8335, 0.1651, 0.0011], ["N", 0.1716, 0.6687, 0.0139], ["N", 0.3325, 0.9998, 0.0122], ["N", 0.1693, 0.1662, 0.0144], ["N", 0.3325, 0.4982, 0.0152], ["N", 0.5003, 0.832, 0.0146], ["N", 0.5017, 0.3316, 0.0143], ["N", 0.6697, 0.664, 0.0154], ["N", 0.8363, 0.9998, 0.0148], ["N", 0.6661, 0.164, 0.0146], ["N", 0.8366, 0.497, 0.0147], ["N", 0.0009, 0.8336, 0.0133], ["N", 0.0006, 0.3313, 0.0142], ["Ga", 0.1677, 0.6676, 0.057], ["Ga", 0.3327, 0.9998, 0.0563], ["Ga", 0.1673, 0.1667, 0.0574], ["Ga", 0.3329, 0.5, 0.0579], ["Ga", 0.4991, 0.833, 0.0577], ["Ga", 0.4999, 0.3324, 0.0575], ["Ga", 0.6677, 0.666, 0.0582], ["Ga", 0.8345, 0.0005, 0.0578], ["Ga", 0.6665, 0.1661, 0.0576], ["Ga", 0.834, 0.4997, 0.0576], ["Ga", 0.0005, 0.8335, 0.0568], ["Ga", 0.0003, 0.3334, 0.0574], ["N", 0.0, 0.5, 0.0717], ["N", 0.1667, 0.8333, 0.0717], ["N", 0.0, 0.0, 0.0717], ["N", 0.1667, 0.3333, 0.0717], ["N", 0.3333, 0.6667, 0.0717], ["N", 0.3333, 0.1667, 0.0717], ["N", 0.5, 0.5, 0.0717], ["N", 0.6667, 0.8333, 0.0717], ["N", 0.5, 0.0, 0.0717], ["N", 0.6667, 0.3333, 0.0717], ["N", 0.8333, 0.6667, 0.0717], ["N", 0.8333, 0.1667, 0.0717], ["Ga", 0.0, 0.5, 0.115], ["Ga", 0.1667, 0.8333, 0.115], ["Ga", 0.0, 0.0, 0.115], ["Ga", 0.1667, 0.3333, 0.115], ["Ga", 0.3333, 0.6667, 0.115], ["Ga", 0.3333, 0.1667, 0.115], ["Ga", 0.5, 0.5, 0.115], ["Ga", 0.6667, 0.8333, 0.115], ["Ga", 0.5, 0.0, 0.115], ["Ga", 0.6667, 0.3333, 0.115], ["Ga", 0.8333, 0.6667, 0.115], ["Ga", 0.8333, 0.1667, 0.115], ["N", 0.1667, 0.6667, 0.1292], ["N", 0.3333, 1.0, 0.1292], ["N", 0.1667, 0.1667, 0.1292], ["N", 0.3333, 0.5, 0.1292], ["N", 0.5, 0.8333, 0.1292], ["N", 0.5, 0.3333, 0.1292], ["N", 0.6667, 0.6667, 0.1292], ["N", 0.8333, 1.0, 0.1292], ["N", 0.6667, 0.1667, 0.1292], ["N", 0.8333, 0.5, 0.1292], ["N", 0.0, 0.8333, 0.1292], ["N", 1.0, 0.3333, 0.1292], ["Ga", 0.1667, 0.6667, 0.1725], ["Ga", 0.3333, 1.0, 0.1725], ["Ga", 0.1667, 0.1667, 0.1725], ["Ga", 0.3333, 0.5, 0.1725], ["Ga", 0.5, 0.8333, 0.1725], ["Ga", 0.5, 0.3333, 0.1725], ["Ga", 0.6667, 0.6667, 0.1725], ["Ga", 0.8333, 1.0, 0.1725], ["Ga", 0.6667, 0.1667, 0.1725], ["Ga", 0.8333, 0.5, 0.1725], ["Ga", 0.0, 0.8333, 0.1725], ["Ga", 1.0, 0.3333, 0.1725], ["N", 0.0, 0.5, 0.1867], ["N", 0.1667, 0.8333, 0.1867], ["N", 0.0, 0.0, 0.1867], ["N", 0.1667, 0.3333, 0.1867], ["N", 0.3333, 0.6667, 0.1867], ["N", 0.3333, 0.1667, 0.1867], ["N", 0.5, 0.5, 0.1867], ["N", 0.6667, 0.8333, 0.1867], ["N", 0.5, 0.0, 0.1867], ["N", 0.6667, 0.3333, 0.1867], ["N", 0.8333, 0.6667, 0.1867], ["N", 0.8333, 0.1667, 0.1867], ["Ga", 0.0, 0.5, 0.23], ["Ga", 0.1667, 0.8333, 0.23], ["Ga", 0.0, 0.0, 0.23], ["Ga", 0.1667, 0.3333, 0.23], ["Ga", 0.3333, 0.6667, 0.23], ["Ga", 0.3333, 0.1667, 0.23], ["Ga", 0.5, 0.5, 0.23], ["Ga", 0.6667, 0.8333, 0.23], ["Ga", 0.5, 0.0, 0.23], ["Ga", 0.6667, 0.3333, 0.23], ["Ga", 0.8333, 0.6667, 0.23], ["Ga", 0.8333, 0.1667, 0.23], ["N", 0.1667, 0.6667, 0.2441], ["N", 0.3333, 1.0, 0.2441], ["N", 0.1667, 0.1667, 0.2441], ["N", 0.3333, 0.5, 0.2441], ["N", 0.5, 0.8333, 0.2441], ["N", 0.5, 0.3333, 0.2441], ["N", 0.6667, 0.6667, 0.2441], ["N", 0.8333, 1.0, 0.2441], ["N", 0.6667, 0.1667, 0.2441], ["N", 0.8333, 0.5, 0.2441], ["N", 0.0, 0.8333, 0.2441], ["N", 1.0, 0.3333, 0.2441], ["H", 0.3333, 1.0, 0.2667], ["H", 0.1667, 0.1667, 0.2667], ["H", 0.3333, 0.5, 0.2667], ["H", 0.5, 0.8333, 0.2667], ["H", 0.6667, 0.6667, 0.2667], ["H", 0.6667, 0.1667, 0.2667], ["H", 0.8333, 0.5, 0.2667], ["H", 0.0, 0.8333, 0.2667], ["H", 1.0, 0.3333, 0.2667], ["O", 0.1456, 0.3288, 0.9046], ["Zr", 0.7402, 0.5558, 0.7448], ["Zr", 0.5203, 0.4321, 0.8212], ["O", 0.1666, 0.3312, 0.9596], ["Zr", 0.174, 0.5085, 0.8077], ["O", 0.7632, 0.4711, 0.7062], ["Zr", 0.9942, 0.6606, 0.9345], ["O", 0.5271, 0.9941, 0.6638], ["O", 0.0176, 0.0229, 0.6607], ["O", 0.8237, 0.4857, 0.8791], ["O", 0.007, 0.0326, 0.9589], ["O", 0.759, 0.2036, 0.719], ["O", 0.676, 0.8216, 0.9628], ["Hf", 0.8285, 0.3459, 0.6845], ["Zr", 0.5434, 0.6684, 0.9324], ["O", 0.9396, 0.7511, 0.9005], ["O", 0.0225, 0.4851, 0.7067], ["O", 0.5087, 0.9973, 0.9589], ["Zr", 0.5199, 0.3583, 0.9356], ["O", 0.3704, 0.2581, 0.7131], ["O", 0.1359, 0.8041, 0.788], ["Zr", 0.3498, 0.8502, 0.7511], ["O", 0.9965, 0.0643, 0.8452], ["Zr", 0.1656, 0.176, 0.9282], ["O", 0.3345, 0.2037, 0.9576], ["O", 0.351, 0.2095, 0.6606], ["O", 0.86, 0.5073, 0.7724], ["O", 0.3241, 0.6688, 0.775], ["O", 0.1182, 0.2821, 0.7152], ["Zr", 0.2623, 0.8746, 0.8257], ["O", 0.4311, 0.9225, 0.7959], ["O", 0.3164, 0.2892, 0.8485], ["Zr", 0.4838, 0.7771, 0.8118], ["O", 0.865, 0.1243, 0.766], ["O", 0.5625, 0.2851, 0.845], ["O", 0.3101, 0.0249, 0.7529], ["O", 0.9144, 0.7376, 0.7195], ["O", 0.6556, 0.3239, 0.6609], ["O", 0.6939, 0.1992, 0.7962], ["Hf", 0.3139, 0.4388, 0.8748], ["O", 0.2031, 0.0454, 0.8994], ["O", 0.2782, 0.6282, 0.6614], ["Hf", 0.4161, 0.2382, 0.7559], ["O", 0.5709, 0.5409, 0.7238], ["O", 0.6191, 0.3153, 0.7506], ["O", 0.4062, 0.5552, 0.81], ["O", 0.5291, 0.5369, 0.8603], ["O", 0.7769, 0.9112, 0.722], ["O", 0.5323, 0.2046, 0.9075], ["Zr", 0.8028, 0.2949, 0.7612], ["O", 0.3085, 0.3596, 0.7593], ["Zr", 0.7434, 0.6178, 0.8752], ["Zr", 0.7991, 0.9943, 0.8689], ["Zr", 0.878, 0.8675, 0.6873], ["O", 0.0707, 0.546, 0.9042], ["Zr", 0.1647, 0.1507, 0.8169], ["O", 0.8097, 0.1431, 0.96], ["O", 0.9606, 0.035, 0.9026], ["O", 0.6393, 0.9421, 0.8383], ["O", 0.8186, 0.1769, 0.6638], ["O", 0.3667, 0.3135, 0.9043], ["O", 0.8419, 0.6331, 0.9603], ["O", 0.7346, 0.0715, 0.9062], ["Zr", 0.0339, 0.9178, 0.8718], ["O", 0.6147, 0.7887, 0.7775], ["O", 0.1763, 0.3321, 0.6617], ["O", 0.294, 0.7127, 0.833], ["Zr", 0.1862, 0.1769, 0.6864], ["Zr", 0.6562, 0.0022, 0.6926], ["O", 0.0323, 0.5106, 0.9598], ["Zr", 0.8101, 0.9227, 0.7643], ["Zr", 0.6424, 0.144, 0.9349], ["Zr", 0.5417, 0.3913, 0.6868], ["O", 0.1419, 0.8081, 0.9572], ["O", 0.0301, 0.4006, 0.7696], ["Zr", 0.0841, 0.8851, 0.7484], ["O", 0.1627, 0.4511, 0.8523], ["O", 0.9581, 0.5089, 0.6571], ["Zr", 0.0199, 0.6697, 0.6888], ["O", 0.5831, 0.5056, 0.7789], ["O", 0.3702, 0.588, 0.9061], ["O", 0.7109, 0.8739, 0.6659], ["O", 0.7435, 0.5678, 0.8287], ["O", 0.0473, 0.7697, 0.8433], ["O", 0.8208, 0.2207, 0.8576], ["O", 0.8608, 0.7047, 0.6633], ["Zr", 0.1832, 0.4959, 0.9344], ["O", 0.0685, 0.0038, 0.7151], ["O", 0.0641, 0.0556, 0.7759], ["Zr", 0.2011, 0.4888, 0.6924], ["Zr", 0.3859, 0.1646, 0.8727], ["O", 0.5059, 0.5043, 0.962], ["Zr", 0.9277, 0.6494, 0.8074], ["Zr", 0.6321, 0.1441, 0.8363], ["O", 0.6552, 0.3127, 0.9595], ["Zr", 0.0818, 0.2553, 0.7585], ["O", 0.1408, 0.3091, 0.8044], ["O", 0.9979, 0.5157, 0.8242], ["O", 0.685, 0.8256, 0.906], ["O", 0.2158, 0.0246, 0.8427], ["O", 0.6272, 0.5487, 0.9137], ["O", 0.8179, 0.8196, 0.8592], ["Hf", 0.4423, 0.5634, 0.7572], ["O", 0.3455, 0.5847, 0.7222], ["O", 0.5157, 0.5104, 0.661], ["O", 0.4326, 0.0138, 0.8545], ["O", 0.3752, 0.2309, 0.7995], ["Zr", 0.9627, 0.4341, 0.8667], ["O", 0.3536, 0.6454, 0.959], ["O", 0.1662, 0.7752, 0.7272], ["Zr", 0.8189, 0.9836, 0.9369], ["O", 0.8777, 0.7711, 0.7734], ["O", 0.1471, 0.8152, 0.663], ["O", 0.5131, 0.9222, 0.7267]]}, "structure_after_r2scan": {"lattice_angstrom": [[9.567, 5.524, 0.0], [-9.567, 5.524, 0.0], [0.0, 0.0, 45.173]], "sites_fractional": [["Ga", 0.9987, 0.5055, 0.6178], ["Ga", 0.1668, 0.8349, 0.6224], ["Ga", 0.0034, 0.0052, 0.6189], ["Ga", 0.1708, 0.3373, 0.6205], ["Ga", 0.3276, 0.6646, 0.6225], ["Ga", 0.3379, 0.1728, 0.6205], ["Ga", 0.5021, 0.5042, 0.6203], ["Ga", 0.6702, 0.8388, 0.6238], ["Ga", 0.5024, 0.0011, 0.6233], ["Ga", 0.665, 0.3338, 0.6193], ["Ga", 0.8365, 0.6718, 0.6217], ["Ga", 0.8332, 0.1694, 0.6221], ["N", 0.167, 0.6712, 0.606], ["N", 0.3359, 0.0021, 0.6086], ["N", 0.1698, 0.1706, 0.6061], ["N", 0.3355, 0.5034, 0.6067], ["N", 0.4998, 0.8319, 0.6091], ["N", 0.502, 0.3378, 0.6057], ["N", 0.6705, 0.6741, 0.608], ["N", 0.8341, 0.0042, 0.6074], ["N", 0.6666, 0.1668, 0.6069], ["N", 0.8289, 0.5036, 0.6057], ["N", 0.0025, 0.8373, 0.6067], ["N", 0.001, 0.3358, 0.6075], ["Ga", 0.1676, 0.6681, 0.5634], ["Ga", 0.3339, 0.9999, 0.5646], ["Ga", 0.1674, 0.1674, 0.5633], ["Ga", 0.3337, 0.5008, 0.5637], ["Ga", 0.5001, 0.8329, 0.565], ["Ga", 0.5002, 0.334, 0.5632], ["Ga", 0.6677, 0.6683, 0.5644], ["Ga", 0.8327, 0.0003, 0.564], ["Ga", 0.6664, 0.1661, 0.5639], ["Ga", 0.832, 0.5008, 0.5631], ["Ga", 0.0006, 0.8333, 0.5637], ["Ga", 0.9999, 0.3329, 0.5639], ["N", 0.0, 0.5, 0.5495], ["N", 0.1667, 0.8333, 0.5495], ["N", 0.0, 0.0, 0.5495], ["N", 0.1667, 0.3333, 0.5495], ["N", 0.3333, 0.6667, 0.5495], ["N", 0.3333, 0.1667, 0.5495], ["N", 0.5, 0.5, 0.5495], ["N", 0.6667, 0.8333, 0.5495], ["N", 0.5, 0.0, 0.5495], ["N", 0.6667, 0.3333, 0.5495], ["N", 0.8333, 0.6667, 0.5495], ["N", 0.8333, 0.1667, 0.5495], ["Ga", 0.0, 0.5, 0.5061], ["Ga", 0.1667, 0.8333, 0.5061], ["Ga", 0.0, 0.0, 0.5061], ["Ga", 0.1667, 0.3333, 0.5061], ["Ga", 0.3333, 0.6667, 0.5061], ["Ga", 0.3333, 0.1667, 0.5061], ["Ga", 0.5, 0.5, 0.5061], ["Ga", 0.6667, 0.8333, 0.5061], ["Ga", 0.5, 0.0, 0.5061], ["Ga", 0.6667, 0.3333, 0.5061], ["Ga", 0.8333, 0.6667, 0.5061], ["Ga", 0.8333, 0.1667, 0.5061], ["N", 0.1667, 0.6667, 0.492], ["N", 0.3333, 1.0, 0.492], ["N", 0.1667, 0.1667, 0.492], ["N", 0.3333, 0.5, 0.492], ["N", 0.5, 0.8333, 0.492], ["N", 0.5, 0.3333, 0.492], ["N", 0.6667, 0.6667, 0.492], ["N", 0.8333, 1.0, 0.492], ["N", 0.6667, 0.1667, 0.492], ["N", 0.8333, 0.5, 0.492], ["N", 0.0, 0.8333, 0.492], ["N", 1.0, 0.3333, 0.492], ["Ga", 0.1667, 0.6667, 0.4486], ["Ga", 0.3333, 1.0, 0.4486], ["Ga", 0.1667, 0.1667, 0.4486], ["Ga", 0.3333, 0.5, 0.4486], ["Ga", 0.5, 0.8333, 0.4486], ["Ga", 0.5, 0.3333, 0.4486], ["Ga", 0.6667, 0.6667, 0.4486], ["Ga", 0.8333, 1.0, 0.4486], ["Ga", 0.6667, 0.1667, 0.4486], ["Ga", 0.8333, 0.5, 0.4486], ["Ga", 0.0, 0.8333, 0.4486], ["Ga", 1.0, 0.3333, 0.4486], ["N", 0.0, 0.5, 0.4345], ["N", 0.1667, 0.8333, 0.4345], ["N", 0.0, 0.0, 0.4345], ["N", 0.1667, 0.3333, 0.4345], ["N", 0.3333, 0.6667, 0.4345], ["N", 0.3333, 0.1667, 0.4345], ["N", 0.5, 0.5, 0.4345], ["N", 0.6667, 0.8333, 0.4345], ["N", 0.5, 0.0, 0.4345], ["N", 0.6667, 0.3333, 0.4345], ["N", 0.8333, 0.6667, 0.4345], ["N", 0.8333, 0.1667, 0.4345], ["Ga", 0.0, 0.5, 0.3911], ["Ga", 0.1667, 0.8333, 0.3911], ["Ga", 0.0, 0.0, 0.3911], ["Ga", 0.1667, 0.3333, 0.3911], ["Ga", 0.3333, 0.6667, 0.3911], ["Ga", 0.3333, 0.1667, 0.3911], ["Ga", 0.5, 0.5, 0.3911], ["Ga", 0.6667, 0.8333, 0.3911], ["Ga", 0.5, 0.0, 0.3911], ["Ga", 0.6667, 0.3333, 0.3911], ["Ga", 0.8333, 0.6667, 0.3911], ["Ga", 0.8333, 0.1667, 0.3911], ["N", 0.1667, 0.6667, 0.377], ["N", 0.3333, 1.0, 0.377], ["N", 0.1667, 0.1667, 0.377], ["N", 0.3333, 0.5, 0.377], ["N", 0.5, 0.8333, 0.377], ["N", 0.5, 0.3333, 0.377], ["N", 0.6667, 0.6667, 0.377], ["N", 0.8333, 1.0, 0.377], ["N", 0.6667, 0.1667, 0.377], ["N", 0.8333, 0.5, 0.377], ["N", 0.0, 0.8333, 0.377], ["N", 1.0, 0.3333, 0.377], ["H", 0.3333, 1.0, 0.3544], ["H", 0.1667, 0.1667, 0.3544], ["H", 0.3333, 0.5, 0.3544], ["H", 0.5, 0.8333, 0.3544], ["H", 0.6667, 0.6667, 0.3544], ["H", 0.6667, 0.1667, 0.3544], ["H", 0.8333, 0.5, 0.3544], ["H", 0.0, 0.8333, 0.3544], ["H", 1.0, 0.3333, 0.3544], ["Ga", 0.0027, 0.4987, 0.0003], ["Ga", 0.1644, 0.8297, 0.9974], ["Ga", 0.0012, 0.0004, 0.9998], ["Ga", 0.1663, 0.3303, 0.0005], ["Ga", 0.3349, 0.6638, 0.9994], ["Ga", 0.3317, 0.1669, 0.9984], ["Ga", 0.4981, 0.4981, 0.0026], ["Ga", 0.6659, 0.829, 0.0034], ["Ga", 0.4971, 0.9951, 0.9996], ["Ga", 0.6678, 0.3305, 0.0008], ["Ga", 0.8328, 0.6614, 0.9995], ["Ga", 0.8309, 0.1633, 0.0005], ["N", 0.1698, 0.6674, 0.0138], ["N", 0.3305, 0.9986, 0.0122], ["N", 0.167, 0.1648, 0.0143], ["N", 0.331, 0.4969, 0.0152], ["N", 0.4985, 0.8306, 0.0145], ["N", 0.4999, 0.33, 0.0141], ["N", 0.6681, 0.6627, 0.0152], ["N", 0.8341, 0.9985, 0.0146], ["N", 0.6641, 0.1625, 0.0144], ["N", 0.8345, 0.4955, 0.0144], ["N", 0.9992, 0.8322, 0.0131], ["N", 0.9983, 0.3295, 0.014], ["Ga", 0.1675, 0.6674, 0.0569], ["Ga", 0.3324, 0.9997, 0.0564], ["Ga", 0.167, 0.1665, 0.0574], ["Ga", 0.3326, 0.4999, 0.0578], ["Ga", 0.4989, 0.8329, 0.0576], ["Ga", 0.4997, 0.3322, 0.0574], ["Ga", 0.6676, 0.6659, 0.0581], ["Ga", 0.8343, 0.0005, 0.0577], ["Ga", 0.6662, 0.166, 0.0575], ["Ga", 0.8336, 0.4995, 0.0574], ["Ga", 0.0002, 0.8333, 0.0567], ["Ga", 0.9998, 0.333, 0.0573], ["N", 0.0, 0.5, 0.0717], ["N", 0.1667, 0.8333, 0.0717], ["N", 0.0, 0.0, 0.0717], ["N", 0.1667, 0.3333, 0.0717], ["N", 0.3333, 0.6667, 0.0717], ["N", 0.3333, 0.1667, 0.0717], ["N", 0.5, 0.5, 0.0717], ["N", 0.6667, 0.8333, 0.0717], ["N", 0.5, 0.0, 0.0717], ["N", 0.6667, 0.3333, 0.0717], ["N", 0.8333, 0.6667, 0.0717], ["N", 0.8333, 0.1667, 0.0717], ["Ga", 0.0, 0.5, 0.115], ["Ga", 0.1667, 0.8333, 0.115], ["Ga", 0.0, 0.0, 0.115], ["Ga", 0.1667, 0.3333, 0.115], ["Ga", 0.3333, 0.6667, 0.115], ["Ga", 0.3333, 0.1667, 0.115], ["Ga", 0.5, 0.5, 0.115], ["Ga", 0.6667, 0.8333, 0.115], ["Ga", 0.5, 0.0, 0.115], ["Ga", 0.6667, 0.3333, 0.115], ["Ga", 0.8333, 0.6667, 0.115], ["Ga", 0.8333, 0.1667, 0.115], ["N", 0.1667, 0.6667, 0.1292], ["N", 0.3333, 1.0, 0.1292], ["N", 0.1667, 0.1667, 0.1292], ["N", 0.3333, 0.5, 0.1292], ["N", 0.5, 0.8333, 0.1292], ["N", 0.5, 0.3333, 0.1292], ["N", 0.6667, 0.6667, 0.1292], ["N", 0.8333, 1.0, 0.1292], ["N", 0.6667, 0.1667, 0.1292], ["N", 0.8333, 0.5, 0.1292], ["N", 0.0, 0.8333, 0.1292], ["N", 1.0, 0.3333, 0.1292], ["Ga", 0.1667, 0.6667, 0.1725], ["Ga", 0.3333, 1.0, 0.1725], ["Ga", 0.1667, 0.1667, 0.1725], ["Ga", 0.3333, 0.5, 0.1725], ["Ga", 0.5, 0.8333, 0.1725], ["Ga", 0.5, 0.3333, 0.1725], ["Ga", 0.6667, 0.6667, 0.1725], ["Ga", 0.8333, 1.0, 0.1725], ["Ga", 0.6667, 0.1667, 0.1725], ["Ga", 0.8333, 0.5, 0.1725], ["Ga", 0.0, 0.8333, 0.1725], ["Ga", 1.0, 0.3333, 0.1725], ["N", 0.0, 0.5, 0.1867], ["N", 0.1667, 0.8333, 0.1867], ["N", 0.0, 0.0, 0.1867], ["N", 0.1667, 0.3333, 0.1867], ["N", 0.3333, 0.6667, 0.1867], ["N", 0.3333, 0.1667, 0.1867], ["N", 0.5, 0.5, 0.1867], ["N", 0.6667, 0.8333, 0.1867], ["N", 0.5, 0.0, 0.1867], ["N", 0.6667, 0.3333, 0.1867], ["N", 0.8333, 0.6667, 0.1867], ["N", 0.8333, 0.1667, 0.1867], ["Ga", 0.0, 0.5, 0.23], ["Ga", 0.1667, 0.8333, 0.23], ["Ga", 0.0, 0.0, 0.23], ["Ga", 0.1667, 0.3333, 0.23], ["Ga", 0.3333, 0.6667, 0.23], ["Ga", 0.3333, 0.1667, 0.23], ["Ga", 0.5, 0.5, 0.23], ["Ga", 0.6667, 0.8333, 0.23], ["Ga", 0.5, 0.0, 0.23], ["Ga", 0.6667, 0.3333, 0.23], ["Ga", 0.8333, 0.6667, 0.23], ["Ga", 0.8333, 0.1667, 0.23], ["N", 0.1667, 0.6667, 0.2441], ["N", 0.3333, 1.0, 0.2441], ["N", 0.1667, 0.1667, 0.2441], ["N", 0.3333, 0.5, 0.2441], ["N", 0.5, 0.8333, 0.2441], ["N", 0.5, 0.3333, 0.2441], ["N", 0.6667, 0.6667, 0.2441], ["N", 0.8333, 1.0, 0.2441], ["N", 0.6667, 0.1667, 0.2441], ["N", 0.8333, 0.5, 0.2441], ["N", 0.0, 0.8333, 0.2441], ["N", 1.0, 0.3333, 0.2441], ["H", 0.3333, 1.0, 0.2667], ["H", 0.1667, 0.1667, 0.2667], ["H", 0.3333, 0.5, 0.2667], ["H", 0.5, 0.8333, 0.2667], ["H", 0.6667, 0.6667, 0.2667], ["H", 0.6667, 0.1667, 0.2667], ["H", 0.8333, 0.5, 0.2667], ["H", 0.0, 0.8333, 0.2667], ["H", 1.0, 0.3333, 0.2667], ["O", 0.1393, 0.3252, 0.9045], ["Zr", 0.7373, 0.5536, 0.7444], ["Zr", 0.5135, 0.4285, 0.8212], ["O", 0.1627, 0.3292, 0.9595], ["Zr", 0.1693, 0.5052, 0.807], ["O", 0.7637, 0.4714, 0.7058], ["Zr", 0.9923, 0.6603, 0.9346], ["O", 0.5281, 0.9941, 0.6635], ["O", 0.0172, 0.0204, 0.6603], ["O", 0.8202, 0.4851, 0.8773], ["O", 0.0012, 0.0288, 0.9586], ["O", 0.7564, 0.2004, 0.7185], ["O", 0.6702, 0.8174, 0.9626], ["Hf", 0.8277, 0.3443, 0.6846], ["Zr", 0.5385, 0.6632, 0.9324], ["O", 0.9356, 0.7476, 0.9002], ["O", 0.0213, 0.4836, 0.7067], ["O", 0.5008, 0.9914, 0.9588], ["Zr", 0.5137, 0.3526, 0.9355], ["O", 0.3681, 0.2559, 0.7131], ["O", 0.1296, 0.8007, 0.7879], ["Zr", 0.3459, 0.8483, 0.7509], ["O", 0.9905, 0.0612, 0.845], ["Zr", 0.1591, 0.172, 0.9281], ["O", 0.3285, 0.199, 0.9575], ["O", 0.3502, 0.2042, 0.6606], ["O", 0.8528, 0.5025, 0.7726], ["O", 0.318, 0.6641, 0.7747], ["O", 0.1126, 0.277, 0.7146], ["Zr", 0.2558, 0.8694, 0.8258], ["O", 0.4244, 0.9176, 0.7957], ["O", 0.31, 0.2853, 0.8484], ["Zr", 0.4794, 0.774, 0.8117], ["O", 0.8575, 0.121, 0.7658], ["O", 0.5549, 0.2815, 0.845], ["O", 0.3059, 0.0234, 0.7527], ["O", 0.9121, 0.7358, 0.7192], ["O", 0.6553, 0.3214, 0.6607], ["O", 0.6886, 0.199, 0.7967], ["Hf", 0.308, 0.4345, 0.8749], ["O", 0.1965, 0.0423, 0.8993], ["O", 0.2746, 0.6229, 0.661], ["Hf", 0.4138, 0.238, 0.756], ["O", 0.5685, 0.538, 0.7237], ["O", 0.6149, 0.3099, 0.7489], ["O", 0.4029, 0.5522, 0.8091], ["O", 0.5218, 0.5345, 0.8599], ["O", 0.7765, 0.9106, 0.7219], ["O", 0.5255, 0.1993, 0.9072], ["Zr", 0.7964, 0.2897, 0.7613], ["O", 0.3018, 0.3561, 0.7584], ["Zr", 0.7374, 0.6151, 0.875], ["Zr", 0.7945, 0.9916, 0.8685], ["Zr", 0.877, 0.8655, 0.6873], ["O", 0.066, 0.5432, 0.9041], ["Zr", 0.1587, 0.1477, 0.8167], ["O", 0.8032, 0.1383, 0.9595], ["O", 0.9545, 0.0321, 0.9023], ["O", 0.6356, 0.9405, 0.8377], ["O", 0.8197, 0.1772, 0.6635], ["O", 0.3605, 0.3094, 0.9042], ["O", 0.8388, 0.6328, 0.9599], ["O", 0.7239, 0.0616, 0.9059], ["Zr", 0.0282, 0.9145, 0.8717], ["O", 0.6071, 0.7832, 0.7768], ["O", 0.179, 0.3299, 0.6614], ["O", 0.2902, 0.7092, 0.8327], ["Zr", 0.1852, 0.1735, 0.6864], ["Zr", 0.6548, 0.0004, 0.6926], ["O", 0.0282, 0.5089, 0.9597], ["Zr", 0.804, 0.9191, 0.7646], ["Zr", 0.6343, 0.137, 0.9347], ["Zr", 0.5402, 0.3857, 0.6869], ["O", 0.141, 0.8076, 0.957], ["O", 0.0253, 0.3975, 0.7689], ["Zr", 0.0801, 0.8829, 0.7484], ["O", 0.1588, 0.4483, 0.8518], ["O", 0.958, 0.5061, 0.657], ["Zr", 0.0194, 0.6682, 0.6889], ["O", 0.5727, 0.4922, 0.7781], ["O", 0.3651, 0.5839, 0.9061], ["O", 0.7107, 0.8727, 0.6655], ["O", 0.7357, 0.5672, 0.8282], ["O", 0.042, 0.7652, 0.8432], ["O", 0.8163, 0.2192, 0.8577], ["O", 0.86, 0.7039, 0.6629], ["Zr", 0.1789, 0.4929, 0.9345], ["O", 0.0676, 0.0005, 0.7146], ["O", 0.0563, 0.0514, 0.7755], ["Zr", 0.1988, 0.4848, 0.6924], ["Zr", 0.3789, 0.1598, 0.8727], ["O", 0.502, 0.4998, 0.9619], ["Zr", 0.9215, 0.6453, 0.8074], ["Zr", 0.6276, 0.1425, 0.8368], ["O", 0.65, 0.3076, 0.9592], ["Zr", 0.0759, 0.2514, 0.7581], ["O", 0.1362, 0.3059, 0.8037], ["O", 0.9937, 0.5124, 0.8237], ["O", 0.6816, 0.8184, 0.9058], ["O", 0.2089, 0.0205, 0.8425], ["O", 0.6209, 0.5419, 0.9133], ["O", 0.8136, 0.8171, 0.8588], ["Hf", 0.4381, 0.5596, 0.757], ["O", 0.3441, 0.5824, 0.7218], ["O", 0.5169, 0.5048, 0.6607], ["O", 0.4262, 0.0106, 0.8542], ["O", 0.3672, 0.2272, 0.7992], ["Zr", 0.9604, 0.4326, 0.8665], ["O", 0.3494, 0.6426, 0.9589], ["O", 0.1632, 0.7739, 0.7269], ["Zr", 0.8122, 0.9781, 0.9366], ["O", 0.8706, 0.7656, 0.7729], ["O", 0.1454, 0.8127, 0.6627], ["O", 0.5093, 0.9197, 0.7265]]}, "definitions": "The barrier for holes is the channel's valence edge less the insulator's, and that for electrons is the insulator's conduction edge less the channel's. By our own rule, the glass's valence edge passes over one filled level for every 20 anions, which in oxides usually puts it 0.2 to 0.7 eV under the highest, and with nitrogen can put it further. Its conduction edge passes over up to as many empty levels that are spread over fewer than ten atoms.", "notes_on_the_results": {"known_limit": "Against 12 measured cases on GaN and SiC, ten of this method's conduction edges were within about 0.8 eV, as often high as low. MgO's was about 3 eV too low, and that of an oxide of Al and Ti 1.5 eV too high. So a change in the barrier for electrons between insulators was no better than predicting none. "}, "run_times": ["r²SCAN and HSE06 on the channel's crystal (4 atoms): 11 s on 16 vCPUs (Intel Xeon).", "melt, quench and vibrations of the glass with PET-MAD, 6 runs (99 atoms): 2,124 to 2,845 s each on 4 vCPUs (AMD EPYC).", "r²SCAN relaxation of the glass in the DFT code, 6 runs (99 atoms): 138 to 307 s each on 16 vCPUs (AMD EPYC).", "levels of the glass in the DFT code, once with HSE06 and twice with dielectric-dependent PBE0, 6 runs (99 atoms): 221 to 571 s each on 16 vCPUs (AMD EPYC, Intel Xeon).", "melt and quench of the insulator on the channel with PET-MAD, 10 runs (282 atoms): 1,167 to 2,170 s each on 16 vCPUs (AMD EPYC, Intel Xeon).", "r²SCAN relaxation of the stack in the DFT code, 10 runs (372 atoms): 311 to 715 s each on 16 vCPUs (AMD EPYC, Intel Xeon)."]}